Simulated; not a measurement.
{"formula": "Na3CeBr6", "space_group": "C2", "property": "band gap", "method": {"name": "HSE06, without phonons or spin–orbit coupling", "program": "dft", "known_error": "We have no test on such magnets, and in our tests on 44 magnetic insulators of 3d metals HSE06 missed the measured gap by 0.7 eV on average."}, "notes": ["Coordinates of k are in the reciprocal axes of the conventional cell.", "The remaining notes are on the crystal's structure and ground state.", "r²SCAN+U can choose the wrong magnetic order, or give one to a crystal that really has none."], "caution": "The crystal's structure or ground state is in some doubt; see the notes after the results.", "values": {"band_gap_eV": 4.84, "gap_type": "direct", "valence_top_at": "zone-boundary point k = (0.5, 0.5, −0.5)", "conduction_bottom_at": "zone-boundary point k = (0.5, 0.5, −0.5)", "least_direct_gap_eV": 4.84, "sizes_of_the_largest_moments_within_atomic_spheres_μB": {"Ce": 0.99}}, "structure": {"cell": {"a": 7.451, "b": 12.82, "c": 7.299, "beta": 110.41}, "sites": [["Na", "2a", 0, 0, 0], ["Na", "2a", 0, 0.3315, 0], ["Na", "2b", 0, 0.8365, 0.5], ["Ce", "2a", 0, 0.6621, 0], ["Br", "4c", 0.2347, 0.8276, 0.2427], ["Br", "4c", 0.2438, 0.6703, 0.7616], ["Br", "4c", 0.2488, 0.4973, 0.2344]], "relaxed_in": "r²SCAN+U (U = 1 eV on Ce)", "starting_structure": "a calculated one, made by putting other elements into a structure from the Materials Project or the Crystallography Open Database and relaxing it with the learned potential PET-OMat"}, "ground_state": {"method": "r²SCAN+U", "program": "dft", "energy_above_hull_meV_per_atom": 18, "band_gap_eV": 2.15, "magnetic_order": "ferromagnetic", "kind_of_order_is_decided_in_this_method": false}, "notes_on_the_results": {"notes": ["Both edges belong to the majority spin.", "The valence bands are as high at the zone-boundary point k = (0, 1, 0), to within 0.01 eV.", "The remaining notes are on the crystal's structure and ground state.", "The magnetic order is undecided, since the lowest states are too close to rank with confidence. The spins lie 7.3 Å or more apart and hardly couple, so they would be paramagnetic at all but the lowest temperatures."]}, "run_times": {"this_property": ["HSE06 single point with band energies (10 atoms, 3×3×3 k-mesh, bands at 8 k-points, spin-polarised): 4.1 min on 16 vCPUs (Intel Xeon)."]}}